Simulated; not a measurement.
{"formula": "SiO2", "space_group": "R-3", "property": "Seebeck coefficient against doping and temperature", "of": {"carriers": "electrons"}, "method": {"name": "Boltzmann equation at a constant relaxation time, on r²SCAN's bands with spin–orbit coupling", "program": "The DFT code and BoltzTraP2 26.3.1", "known_error": "In our only tests with gaps over 1 eV in r²SCAN, on three oxides and TiCoSb, whose gaps reach 2.2 eV, it fell short of all 14 measured coefficients, typically by a third."}, "notes": ["BoltzTraP2 interpolated the bands from 56 k-points that symmetry leaves distinct, and misses further points near the edges by about 1 meV.", "Each mass is that of one parabolic band with as many electrons and the same conductivity or Seebeck coefficient.", "The values without an axis are for grains of all orientations side by side.", "While one sign of carrier conducts, the coefficient depends on how the relaxation time changes with energy, and not on its length. The second set of values has scattering in proportion to the density of states, which in doped crystals missed measurements by more, nearly always falling short, and sometimes had the wrong sign.", "The highest power factor is sought among the dopings of 10¹⁷ to 10²¹ per cm³ that give the coefficient the carriers' own sign, and leave the Fermi level within 0.5 eV of the gap.", "Doping only moves the Fermi level in the static crystal's bands, which is crude at 10²¹ per cm³. Phonon drag and polarons are left out, and whether the crystal can be so doped or so heated isn't calculated.", "The remaining notes are on the crystal's structure and ground state.", "The gap in r²SCAN is typically 20 to 30% too narrow, by our tests."], "caution": "Some of these results are doubtful; see the notes after them.", "values": {"net_doping_per_cm3": [1e+18, 1e+19, 1e+20, 1e+21], "seebeck_coefficient_microvolt_per_K": {"300 K": [-430, -238, -84, null], "600 K": [-521, -325, -144, null], "900 K": [-573, -376, -187, null]}, "seebeck_coefficient_with_scattering_by_density_of_states_microvolt_per_K": {"300 K": [-379, -192, -60, null], "600 K": [-474, -280, -110, null], "900 K": [-527, -330, -147, null]}, "seebeck_coefficient_by_axis_microvolt_per_K": {"a": {"300 K": [-430, -238, -84, null], "600 K": [-522, -325, -145, null], "900 K": [-574, -376, -188, null]}, "c": {"300 K": [-431, -239, -83, null], "600 K": [-521, -324, -144, null], "900 K": [-573, -375, -187, null]}}, "conductivity_over_relaxation_time_1e18_per_ohm_m_s": {"300 K": [0.045, 0.45, 4.5, null], "600 K": [0.045, 0.45, 4.5, null], "900 K": [0.044, 0.44, 4.4, null]}, "conductivity_over_relaxation_time_by_axis_1e18_per_ohm_m_s": {"a": {"300 K": [0.045, 0.45, 4.5, null], "600 K": [0.045, 0.45, 4.5, null], "900 K": [0.044, 0.44, 4.4, null]}, "c": {"300 K": [0.045, 0.45, 4.5, null], "600 K": [0.045, 0.45, 4.4, null], "900 K": [0.044, 0.44, 4.4, null]}}, "fermi_level_above_the_conduction_band_bottom_eV": {"300 K": [-0.06, 0.0, 0.12, null], "600 K": [-0.18, -0.06, 0.1, null], "900 K": [-0.32, -0.14, 0.08, null]}, "conductivity_mass_in_electron_masses": {"300 K": [0.62, 0.62, 0.63, null], "600 K": [0.63, 0.63, 0.63, null], "900 K": [0.64, 0.64, 0.64, null]}, "seebeck_mass_in_electron_masses": {"300 K": [0.61, 0.62, 0.63, null], "600 K": [0.62, 0.62, 0.62, null], "900 K": [0.62, 0.62, 0.62, null]}, "highest_power_factor_over_relaxation_time_1e10_W_per_m_K2_s": {"300 K": 3.3, "600 K": 9.3, "900 K": 16}, "doping_at_that_power_factor_per_cm3": {"300 K": 4e+19, "600 K": 1e+20, "900 K": 2e+20}, "seebeck_coefficient_at_that_power_factor_microvolt_per_K": {"300 K": -129, "600 K": -136, "900 K": -138}, "gap_of_these_bands_eV": 6.44}, "structure": {"cell": {"a": 12.51, "c": 7.118}, "sites": [["Si", "18f", 0.0186, 0.2512, 0.036], ["O", "18f", 0.022, 0.7268, 0.7597], ["O", "18f", 0.0946, 0.8673, 0.0637]], "relaxed_in": "r²SCAN", "starting_structure": "a calculated one from the Materials Project"}, "ground_state": {"method": "r²SCAN", "program": "dft", "energy_above_hull_meV_per_atom": 16, "magnetic_order": "none"}, "notes_on_the_results": {"notes": ["The bands have a gap of 6.44 eV, against a gap of 6.44 eV without spin–orbit coupling.", "Within 0.3 eV of their bottom, the conduction bands have minima at Γ (one valley).", "A null Seebeck coefficient at one doping is where the Fermi level would lie over 0.5 eV beyond the gap, which wasn't calculated.", "The remaining notes are on the crystal's structure and ground state.", "The crystal lies 16 meV per atom above another structure of this formula, a measured one (COD 9005017) in space group P3_221."]}, "run_times": {"this_property": ["r²SCAN+SOC single point with band energies, 2 runs (18 atoms, 28 k-points): 17 s (bands at 68 k-points) and 26 s (bands at 28 k-points) on 16 vCPUs.", "BoltzTraP2, band interpolation and Boltzmann transport (18 atoms, 10 bands, 56 irreducible k-points): 5 s on 4 vCPUs (AMD EPYC).", "BoltzTraP2, band interpolation and search for valleys (18 atoms, 10 bands, 56 irreducible k-points): 2 s on 4 vCPUs (AMD EPYC).", "Together these used 12 vCPU-minutes."]}}